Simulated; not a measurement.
{"formula": "Sc3Mg3PdPt2", "space_group": "P-62m", "property": "Bader charges", "method": {"name": "r²SCAN, with Bader's analysis of the density", "program": "our DFT code", "known_error": "In our tests on over 100 crystals, our DFT code's and VASP's mean charges of an element differed by 0.01 e in the median, and by about 0.3 e at most, in perchlorates, where our DFT code's match a calculation with all the electrons."}, "notes": ["A Bader charge is not an oxidation state: in a salt it's usually smaller, and in an alloy it also counts how the atoms share the space.", "Our own script averages the atoms' charges, and gives any maximum of the density on a bond between two like atoms of a non-metal or metalloid to those atoms.", "Electrons between the atoms, as in an electride, count as an atom's unless the density has a maximum there.", "The values leave out spin–orbit coupling."], "structure": {"cell": {"a": 7.185, "c": 3.806}, "sites": [["Sc", "3f", 0.4131, 0, 0], ["Mg", "3g", 0.747, 0, 0.5], ["Pd", "1a", 0, 0, 0], ["Pt", "2d", "1/3", "2/3", 0.5]], "relaxed_in": "r²SCAN", "starting_structure": "a calculated one from the Open Quantum Materials Database"}, "values": {"mean_charges_e": {"Sc": 1.58, "Mg": 1.46, "Pd": -3.21, "Pt": -2.96}, "mean_basin_volumes_Å3": {"Sc": 12.1, "Mg": 6.6, "Pd": 39.2, "Pt": 37.4}}, "ground_state": {"method": "r²SCAN", "program": "our DFT code", "energy_above_hull_meV_per_atom": 14, "magnetic_order": "none"}, "run_times": {"this_property": ["Our DFT code, r²SCAN single point with Bader charges (9 atoms, 637 k-points): 26 s on 4 vCPUs (AMD EPYC)."]}}